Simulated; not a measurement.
{"formula": "Mg14NbSb", "space_group": "P-6m2", "property": "magnetic ground state among collinear orders", "method": {"name": "r²SCAN", "program": "dft", "known_error": "On metals with no moment on V to Ni or in an f shell in our tests, it told rightly whether a magnet has a net moment or is an antiferromagnet in 4 of 7, gave moments to 7 of 18 that have no magnetic order, and made weak magnets' moments several times too large. Its competing phases and elements may have used any of our builds. Put on one zero, their energies agreed within 0.13 meV per atom in nine of ten, but about one magnetic run in fifty ended in another state."}, "notes": ["The moments are spins alone, and a site's is that within a sphere whose radius is about 0.4 of its atom's shortest bond.", "The values with spin–orbit coupling rest on a further run, with no atom moved and the spins started along c. All the others leave it out.", "r²SCAN can give a metal moments that are too large, or that the real one lacks, and can choose the wrong order."], "caution": "Some of these results are doubtful; see the notes after them.", "values": {"magnetic_order": "antiferromagnetic", "kind_of_order_is_decided_in_this_method": true, "net_moment_μB_per_formula_unit": 0.0, "site_moments_μB": {"Nb": [1.19, -1.19]}, "with_spin_orbit": {"sizes_of_spin_moments_μB": {"Nb": 1.18}}, "without_it_on_the_same_k_points": {"sizes_of_spin_moments_μB": {"Nb": 1.19}}, "list_of_orders": [{"order": "the ground state's order (spins opposed in 2/3 of the Nb–Nb pairs at 6.31 Å and all at 10.13 Å)", "energy_meV_per_magnetic_atom": -31}, {"order": "spins opposed in 2/3 of the Nb–Nb pairs at 6.31 Å and none at 10.13 Å", "energy_meV_per_magnetic_atom": -16.8}, {"order": "parallel spins (0.6 μB on Nb)", "energy_meV_per_magnetic_atom": 0}, {"order": "spins opposed in none of the Nb–Nb pairs at 6.31 Å and all at 10.13 Å (0.7 μB on Nb)", "energy_meV_per_magnetic_atom": 7.0}]}, "structure": {"cell": {"a": 6.313, "c": 10.162}, "sites": [["Mg", "2g", 0, 0, 0.2474], ["Mg", "3j", 0.8319, 0.1681, 0], ["Mg", "3k", 0.8341, 0.1659, 0.5], ["Mg", "6n", 0.4959, 0.5041, 0.2453], ["Nb", "1c", "1/3", "2/3", 0], ["Sb", "1d", "1/3", "2/3", 0.5]], "relaxed_in": "r²SCAN", "starting_structure": "a calculated one from the Alexandria database"}, "ground_state": {"method": "r²SCAN", "program": "dft", "energy_above_hull_meV_per_atom": 106}, "notes_on_the_results": {"notes": ["By their coarse meshes of k-points, the list's energies can be several meV off.", "Learned potentials relaxed some other structures of this formula and put them higher, and DFT didn't calculate them, so one may still be lower.", "Spins are opposed in 2/3 of the Nb–Nb pairs at 6.31 Å. The spins form alternating (101) layers, 4.8 Å apart.", "This is the lowest state found from six collinear starts. The list's distances and energies, per Nb, are from rougher runs with fewer k-points, on the structure relaxed from parallel spins. With the two compared states relaxed and with the full k-points, this state lies 23 meV per Nb below parallel spins. The list leaves out the state without moments, which lies at +27.", "By our own fit to the orders' energies, the couplings compete. So a non-collinear order, which this search leaves out, is likely to be lower.", "In its magnetic order, a distortion strains the crystal by up to 0.2% and shifts atoms by up to 0.02 Å, which is averaged out in the structure that is given."]}}